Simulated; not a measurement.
{"material": "amorphous Al₈₅Y₁₅ oxide", "nominal_atomic_percent": {"Al": 34.0, "O": 60.0, "Y": 6.0}, "how_its_cells_were_made": "The learned potential PET-MAD-S 1.6 cooled 6 melts of about 100 atoms (starting temperature 3200 to 3600 K) at 70 to 78 K/ps, with its pressure corrected to DFT's, to 45% of their starting temperature, and then to 300 K in a few ps. VASP, in r²SCAN+rVV10 without spin, then relaxed each glass's atoms and volume at 0 K. Springs kept the hot anions from pairing. So fast a quench leaves more disorder than a real glass has, and the composition may really crystallise or unmix.", "cell": "Number 6 of 6. One cell's values scatter about the glass's.", "atoms_in_the_cell": {"Al": 34, "O": 60, "Y": 6}, "structure": {"method": "A learned potential's quench, last relaxed in r²SCAN+rVV10 by our DFT code.", "cubic_cell_side_angstrom": 10.415, "positions_angstrom": {"Al": [[3.16, 10.01, 7.78], [7.11, 1.99, 3.73], [5.03, 8.11, 7.0], [8.88, 0.69, 0.64], [5.54, 5.79, 5.63], [1.48, 5.69, 2.45], [5.95, 1.1, 0.57], [1.12, 4.05, 10.13], [3.86, 3.36, 1.02], [5.15, 2.78, 8.61], [4.92, 0.39, 3.35], [10.19, 2.85, 7.62], [7.38, 6.34, 7.91], [4.04, 9.23, 1.09], [2.93, 3.87, 6.83], [9.19, 9.82, 3.32], [7.31, 5.18, 3.08], [5.57, 8.66, 9.43], [9.02, 4.13, 5.12], [0.47, 8.81, 6.6], [10.41, 3.02, 2.37], [1.01, 2.47, 4.72], [2.39, 1.77, 9.01], [1.83, 0.29, 2.76], [2.5, 6.44, 5.37], [8.85, 1.06, 5.84], [7.29, 3.28, 7.13], [5.71, 0.51, 6.38], [3.62, 3.74, 4.18], [3.06, 9.35, 5.01], [0.67, 9.34, 9.56], [9.72, 6.99, 4.34], [7.78, 8.54, 5.83], [1.17, 8.24, 1.96]], "O": [[9.54, 4.33, 6.78], [0.28, 8.24, 0.46], [8.61, 1.93, 7.57], [9.4, 2.24, 1.25], [1.58, 2.86, 7.89], [3.89, 2.89, 2.69], [9.58, 9.89, 6.44], [6.0, 2.04, 7.22], [8.66, 8.4, 4.26], [7.3, 8.74, 9.88], [8.57, 5.64, 4.33], [4.4, 9.7, 6.09], [4.09, 5.07, 0.88], [2.56, 2.86, 5.31], [1.89, 5.29, 6.58], [4.65, 7.72, 0.39], [0.75, 4.38, 1.49], [4.97, 10.2, 0.0], [2.61, 5.26, 3.78], [0.51, 7.26, 5.63], [4.82, 9.15, 2.67], [5.69, 1.23, 4.68], [8.48, 7.52, 7.11], [3.97, 4.06, 8.29], [2.36, 6.98, 1.66], [0.56, 9.54, 3.17], [7.46, 1.23, 10.17], [8.64, 9.73, 1.7], [8.64, 0.92, 3.99], [5.79, 5.71, 3.81], [6.76, 3.73, 8.83], [0.02, 1.91, 5.96], [3.83, 1.29, 8.12], [4.06, 6.74, 6.28], [7.35, 10.3, 6.05], [2.36, 2.77, 0.08], [3.79, 8.47, 8.4], [5.04, 2.5, 0.01], [1.99, 9.66, 6.37], [3.17, 0.29, 3.87], [1.11, 1.82, 3.04], [5.94, 9.62, 7.9], [6.26, 7.63, 5.75], [6.16, 1.12, 2.3], [6.88, 5.09, 6.66], [8.53, 5.97, 9.26], [2.36, 9.71, 1.41], [7.66, 5.81, 1.51], [4.45, 4.31, 5.6], [9.79, 0.07, 9.7], [1.93, 0.05, 9.07], [2.84, 7.82, 4.25], [5.81, 7.02, 8.42], [0.17, 6.85, 2.83], [10.35, 3.73, 4.0], [7.47, 3.47, 2.83], [1.62, 5.56, 9.45], [0.59, 8.21, 8.23], [10.03, 3.61, 9.33], [7.81, 2.83, 5.35]], "Y": [[0.11, 6.05, 7.9], [3.75, 6.12, 9.34], [8.57, 7.56, 0.58], [8.09, 3.97, 0.04], [4.39, 6.76, 2.47], [8.02, 10.24, 8.36]]}}, "density": {"method": "The volume that VASP's r²SCAN+rVV10 gave after the learned potential's quench.", "known_error": "It was 4% from the measured density (root mean square) in 45 oxide glasses and dense films.", "g_per_cm3": 3.54}, "thermal_conductivity": {"method": "Calculated by the harmonic theory of Allen and Feldman, in r²SCAN+rVV10 without spin, by our plane-wave PAW DFT code. That relaxed the cell's atoms again at its volume, to 0.003 eV/Å, and found its force constants by perturbation theory, at 500 eV and Γ. They were interpolated to 4×4×4 wavevectors, with the long-ranged forces of the Born charges. A mode's diffusivity sums its couplings to the others by the heat flux, and we gave that sum's delta function a Gaussian's standard deviation of 1.4 meV, which is four spacings of the lower half of the modes. The modes have Bose–Einstein statistics, and the structure is frozen at every temperature. Anharmonicity, the long free paths of sound waves, any electrons' heat and a film's interfaces are left out.", "known_error": "It usually reads low, and it failed its check on films. For about 55 bulk oxide glasses at room temperature, it gave a median 0.8 of the measured value, and 0.65 to 1.1 for eight in ten. About a quarter of those were measured as diffusivities, which we multiplied by our own heat capacities. For 19 oxide and nitride films the median was 0.8 too, but that range was 0.5 to 1.6, and it predicted the changes between one laboratory's films no better than assuming none. In–Zn and In–Ga–Zn oxides read 0.45 to 0.75, and no oxide of Hf or Zr could be checked. Other temperatures are nearly unchecked, and the cold values can be much lower still, as Si₃N₄'s was at 100 K.", "at_300_k_w_per_m_k": 1.28, "along_x_y_and_z_at_300_k_w_per_m_k": [1.25, 1.25, 1.35], "by_temperature_w_per_m_k": {"100 K": 0.517, "150 K": 0.8, "200 K": 1.01, "250 K": 1.17, "300 K": 1.28, "400 K": 1.43, "500 K": 1.51, "600 K": 1.57}}, "dielectric_response": {"method": "Perturbation theory in r²SCAN+rVV10 by our DFT code, on a shifted 2×2×2 mesh, with the ions' part from the harmonic modes at Γ. One soft mode can dominate that part in a cell.", "known_error": "These weren't themselves checked against measurements. In 356 oxide cells both constants were a median 2% above those of a method in VASP, whose static constant erred by about 25% against measured oxides. That one was 1.6 to 1.8 times too high for five of nine films with much La or Zr, and only 0.4 to 0.6 of the four highest measured constants, those of Nb₂O₅, SrTa₂O₆, LaLuO₃ and a bismuth borate.", "electronic_dielectric_constant": 3.0, "static_dielectric_constant": 11.2, "mean_born_charges_e": {"Al": 2.75, "O": -1.92, "Y": 3.6}}, "run_times": ["r²SCAN+rVV10 relaxation, perturbation theory with a field and Allen–Feldman sums in our DFT code (100 atoms): 375 s on 16 vCPUs (AMD EPYC)."]}